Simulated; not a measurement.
{"defect": "interstitial F", "place": "1.7 Å from the electrode's outer plane at interface 1", "stack": "amorphous HfO₂ between TiN(001) electrodes", "series": ["Interstitial F, in a stack of amorphous HfO₂ between TiN(001) electrodes, by its depth", "Interstitials at interface 1, in a stack of amorphous HfO₂ between TiN(001) electrodes, by the element", "Interstitial F at the interface, for amorphous HfO₂ between electrodes, by the electrode"], "model": "The clean cell has 289 atoms and an area of 116 Å², with sides of 10.8 and 10.8 Å. It repeats the electrode and the oxide with no vacuum, so it's a shorted capacitor with two interfaces, whose outer planes of metal are 18.8 Å apart. The electrode is 5 atomic planes of rock-salt TiN(001). It has r²SCAN's lattice. The oxide has its exact formula, with no further oxygen for the electrode. So thin a glass lies partly in layers along the electrodes. The learned potential PET-MAD melted the oxide and cooled it over 19 ps to its bulk's density, with springs that kept the electrode whole and the layers from mixing. r²SCAN took the lowest of 3 such stacks, tried 14 local disturbances on it (none of the last round lowered it by over 0.06 eV), and relaxed its atoms and period. It is one model, and a real interface has many structures. A barrier comes from a straight line through the oxide's inner potentials, extended towards the metal, though in a glass they can bend. ", "method": "Plane-wave PAW DFT, with waves that fade out about a cutoff of 510 eV and end at 561, a shifted 2×2×1 k-mesh and 0.2 eV of Gaussian smearing, extrapolated to none. The meta-GGA r²SCAN relaxed all the atoms. The screened hybrid HSE06, the meta-GGA LAK and the GGA PBEsol are single points on its structures. Each functional's last run had a search for lower electronic states, and a free spin unless a note says otherwise. A hybrid gives the oxide the widest gap of these, and is the least suited to the metal. The learned potential PET-MAD tried it in 14 voids of this region, and relaxed 29 more starts around the best. r²SCAN relaxed 5 of the resulting forms. Before r²SCAN's lowest form was chosen, another learned potential relaxed 64 distortions of the best so far, which gave no new form to try. The lattice is the clean stack's. Every formation energy includes r²SCAN's step to a 4×4×1 mesh, which is −0.02 eV. The oxide's band edges are its bulk's in the same functional, lined up by the potential at its inner atoms. A glass's lie in the tails of its bands. The cell is neutral, so any charge on the defect comes from the electrodes, whose Fermi level sets it. Every value is for this cell's 8.6 × 10¹³ defects per cm², with no correction to a lone defect. Inside the oxide that density favours smaller charges, lowers a positive defect's levels and raises a negative one's. No value has vibrations or temperature.", "known_errors": "Against 10 measured barriers for electrons, in stacks with stoichiometric interfaces, HSE06 was 1.34 eV off on average (42% of their size), mostly too low. That failed our check, as it did no better between like cases than predicting no change. Against 8 measured barriers for electrons, in stacks with oxidised interfaces, HSE06 was 0.80 eV off on average (25% of their size), mostly too low. That failed our check, as it did no better between like cases than predicting no change. A defect's shift of the barrier had the measured sign in 9 of 9 cases in HSE06, as a median over sites, though 7 of those medians were under 0.1 eV. No formation energy or size of a shift was checked. Where this model's barriers differ from a real gate's, a defect inside the oxide can take another charge there, and its energy differs by about its charge times that. In r²SCAN, doubling the cell's area (at one k-point) lowered the formation energies of charged defects inside the oxide by 0.07 to 0.21 eV in HfO₂ (four cases, averaging 3.5% of their mean size) and by 0.4 to 0.5 eV in SiO₂ (three, 23%). It moved two in amorphous Al₂O₃ by −0.1 and +0.7 eV, the second of which had rebuilt the small cell's glass, and two at an interface by up to 0.06 eV. A harder search, from other random starts, agreed within 0.02 eV in 22 of 23 sampled cases, and lowered one O vacancy in a glass by 1.4 eV (23%). Both used only PET-MAD. Further starts from another learned potential lowered 5 of 50 cases by over 0.1 eV, by a median of 0.4 eV (19%) and up to 4.8, and the method says whether this case had those. No search annealed, so a lower form can still be missed, above all in a glass.", "notes": ["In r²SCAN the bonding also changed over 5 Å from the defect (5 bonds), which is particular to this model, and the bands' shifts include that dipole. Atoms there moved by up to 0.9 Å, so in another cell the energy could differ by half an eV or more."], "conventions": "A formation energy exchanges atoms with F₂ molecules. Edges and peaks count from the Fermi level, and the near atoms' places from the defect, with z rising through the oxide from interface 1 to 2. The barrier runs from the Fermi level to the oxide's conduction edge. The bands' shift fades towards a far electrode because the two are shorted. The barrier's shift follows that of the bands back to the nearer interface, and a positive one raises the electrode's effective work function. A peak is one in the density of Kohn–Sham states on the oxide's atoms near the defect, between −5 and +2.8 eV, and isn't a charge transition level. An orbital of both spins that lay wholly on those atoms would count as two states.", "formation_energy_eV": {"HSE06": -4.13, "LAK": -4.57, "r²SCAN": -4.4, "PBEsol": -3.91}, "electron_barrier_of_the_clean_interface_eV": {"HSE06": 1.32, "LAK": 1.04, "r²SCAN": 1.04, "PBEsol": 0.93}, "shift_of_that_barrier_eV": {"HSE06": 0.25, "LAK": 0.25, "r²SCAN": 0.24, "PBEsol": 0.21}, "agreement_of_the_functionals": {"formation_energy": "the same sign in all, with a spread of 0.66 eV, or 16% of its mean size", "shift_of_the_barrier": "the same sign in all, with a spread of 0.04 eV, or 17% of its mean size"}, "relaxed_structure": {"r²SCAN": {"bonds_angstrom": {"F290": {"Ti125": 2.03, "Hf229": 2.1, "Hf266": 2.24}}, "new_bonds_between_host_atoms_angstrom": {"O144–Hf224": 1.99, "O148–Hf195": 2.08, "O153–Hf224": 2.38, "O182–Hf189": 2.39, "Hf195–O270": 2.62, "O207–Hf219": 2.38, "O208–Hf222": 2.66, "O223–Hf224": 1.99, "O255–Hf281": 2.46}, "broken_bonds_angstrom": {"Ti125–O144": 3.88, "O148–Hf224": 3.47, "O182–Hf224": 3.26, "Hf195–O242": 3.23, "O201–Hf224": 3.48, "O232–Hf251": 2.84}, "largest_move_of_a_host_atom_angstrom": {"within 5 Å": 1.59, "beyond": 0.92}, "near_atoms_angstrom": {"F290": [0.0, 0.0, 0.0], "Ti125": [0.56, 0.03, -1.95], "Hf229": [1.0, -1.69, 0.75], "O144": [1.13, 0.16, 1.89], "Hf266": [0.33, 1.98, 0.99], "N122": [-1.56, -0.43, -1.85], "O184": [-1.68, 1.98, 0.37], "N114": [0.16, 2.06, -1.71], "N121": [0.97, -2.03, -1.63], "O186": [-0.97, -2.64, 0.38], "Ti126": [-1.91, 1.66, -1.72], "N113": [2.62, 0.38, -1.81], "Ti129": [-1.1, -2.45, -1.78], "O193": [2.18, 2.38, 0.27], "O289": [3.05, -1.81, 0.4], "O148": [-1.72, 1.1, 2.98], "O220": [-1.97, -1.75, 2.5]}}}, "other_minima_without_the_electronic_search": {"r²SCAN": [{"eV_higher": 0.83, "bonded_to": "two Hf and one Ti"}, {"eV_higher": 0.93, "bonded_to": "two Hf and one Ti"}]}, "electrons": {"HSE06": {"oxide_edges_nearest_the_defect_in_the_clean_stack_eV": {"valence": -4.24, "conduction": 1.32}, "those_edges_as_the_layer_of_defects_shifts_them_eV": {"valence": -4.11, "conduction": 1.44}, "peaks_that_it_adds_in_that_gap": "none found", "bader_electrons_gained_by_the_electrode": -0.47, "bader_charges": {"F290": -0.8, "Ti125": 1.9, "Hf229": 2.75, "Hf266": 2.78}, "their_changes_from_the_clean_stack": {"Ti125": 0.03, "Hf229": 0.1, "Hf266": 0.12}, "spin_on_the_near_atoms_muB": 0.0, "shift_of_the_oxide's_bands_eV_by_distance_from_that_interface": {"4 Å": 0.13, "7 Å": 0.15, "9 Å": 0.17, "12 Å": 0.13, "14 Å": 0.07}}, "LAK": {"oxide_edges_nearest_the_defect_in_the_clean_stack_eV": {"valence": -3.55, "conduction": 1.04}, "those_edges_as_the_layer_of_defects_shifts_them_eV": {"valence": -3.42, "conduction": 1.16}, "peaks_that_it_adds_in_that_gap": "none found", "bader_electrons_gained_by_the_electrode": -0.49, "bader_charges": {"F290": -0.8, "Ti125": 1.93, "Hf229": 2.76, "Hf266": 2.78}, "their_changes_from_the_clean_stack": {"Ti125": 0.03, "Hf229": 0.09, "Hf266": 0.1}, "spin_on_the_near_atoms_muB": 0.0, "shift_of_the_oxide's_bands_eV_by_distance_from_that_interface": {"4 Å": 0.13, "7 Å": 0.17, "9 Å": 0.17, "12 Å": 0.13, "14 Å": 0.07}}, "r²SCAN": {"oxide_edges_nearest_the_defect_in_the_clean_stack_eV": {"valence": -3.4, "conduction": 1.04}, "those_edges_as_the_layer_of_defects_shifts_them_eV": {"valence": -3.28, "conduction": 1.16}, "peaks_that_it_adds_in_that_gap": "none found", "bader_electrons_gained_by_the_electrode": -0.46, "bader_charges": {"F290": -0.79, "Ti125": 1.86, "Hf229": 2.71, "Hf266": 2.73}, "their_changes_from_the_clean_stack": {"Ti125": 0.03, "Hf229": 0.1, "Hf266": 0.11}, "spin_on_the_near_atoms_muB": 0.0, "shift_of_the_oxide's_bands_eV_by_distance_from_that_interface": {"4 Å": 0.11, "7 Å": 0.15, "9 Å": 0.16, "12 Å": 0.13, "14 Å": 0.07}}, "PBEsol": {"oxide_edges_nearest_the_defect_in_the_clean_stack_eV": {"valence": -2.97, "conduction": 0.93}, "those_edges_as_the_layer_of_defects_shifts_them_eV": {"valence": -2.87, "conduction": 1.02}, "peaks_that_it_adds_in_that_gap": "none found", "bader_electrons_gained_by_the_electrode": -0.43, "bader_charges": {"F290": -0.77, "Ti125": 1.76, "Hf229": 2.59, "Hf266": 2.62}, "their_changes_from_the_clean_stack": {"Ti125": 0.02, "Hf229": 0.1, "Hf266": 0.12}, "spin_on_the_near_atoms_muB": 0.0, "shift_of_the_oxide's_bands_eV_by_distance_from_that_interface": {"4 Å": 0.09, "7 Å": 0.13, "9 Å": 0.14, "12 Å": 0.12, "14 Å": 0.06}}}, "run_times": ["survey of an interstitial's places with the learned potential PET-MAD (290 atoms): 131 s on 16 vCPUs (Intel Xeon).", "search of the defect's forms with the learned potential PET-MAD (290 atoms): 472 s on 16 vCPUs (AMD EPYC).", "relaxation with r²SCAN, 6 runs (289 to 290 atoms): 139 to 1,165 s each on 16 vCPUs (AMD EPYC, AMD EPYC 9755, AMD EPYC 9R45).", "single point with r²SCAN, 4 runs (289 to 290 atoms): 343 to 2,121 s each on 32 vCPUs (AMD EPYC, AMD EPYC 9755).", "relaxations with a learned potential, and not DFT (290 atoms): 15 s on one shared H100.", "relaxation with r²SCAN (289 atoms): 26 s on one H100.", "single point with HSE06 (289 atoms): 304 s on one H200.", "single point with HSE06 (290 atoms): 361 s on one H100.", "single point with LAK, 2 runs (289 to 290 atoms): 721 to 1,424 s each on 32 vCPUs (AMD EPYC).", "single point with PBEsol, 2 runs (289 to 290 atoms): 436 to 768 s each on 32 vCPUs (AMD EPYC)."]}